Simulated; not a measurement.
{"formula": "Al4Si2O8(OH)F3", "space_group": "Pc", "property": "Bader charges", "method": {"name": "r²SCAN, with Bader's analysis of the density", "program": "our DFT code", "known_error": "In our tests on over 100 crystals, our DFT code's and VASP's mean charges of an element differed by 0.01 e in the median, and by about 0.3 e at most, in perchlorates, where our DFT code's match a calculation with all the electrons."}, "notes": ["Sites are numbered by element in the order of the structure's list, and are given only where an element's atoms differ by 0.05 e or more.", "A Bader charge is not an oxidation state: in a salt it's usually smaller, and in an alloy it also counts how the atoms share the space.", "Our own script averages the atoms' charges, and gives any maximum of the density on a bond between two like atoms of a non-metal or metalloid to those atoms.", "The remaining notes are on the crystal's structure and ground state.", "The gap in r²SCAN is typically 20 to 30% too narrow, by our tests."], "structure": {"cell": {"a": 4.663, "b": 8.843, "c": 9.594, "beta": 119.05}, "sites": [["Al", "2a", 0, 0.1193, 0], ["Al", "2a", 0.0221, 0.3809, 0.8355], ["Al", "2a", 0.3333, 0.1193, 0.3378], ["Al", "2a", 0.6874, 0.3814, 0.5002], ["H", "2a", 0.8356, -0.0029, 0.7564], ["Si", "2a", 0.3591, 0.1925, 0.6679], ["Si", "2a", 0.6587, 0.3111, 0.1676], ["O", "2a", 0.0405, 0.0033, 0.8542], ["O", "2a", 0.0514, 0.2811, 0.6673], ["O", "2a", 0.3174, 0.0063, 0.6686], ["O", "2a", 0.3129, 0.2631, 0.0108], ["O", "2a", 0.3929, 0.2417, 0.5114], ["O", "2a", 0.6278, 0.2612, 0.3253], ["O", "2a", 0.7019, 0.2421, 0.8264], ["O", "2a", 0.7193, 0.4941, 0.1682], ["O", "2a", 0.9635, 0.219, 0.1665], ["F", "2a", 0.3539, 0.498, 0.3605], ["F", "2a", 0.6683, 0.003, 0.4814], ["F", "2a", 0.9687, 0.4988, 0.9748]], "relaxed_in": "r²SCAN", "starting_structure": "a calculated one from the Materials Project"}, "values": {"mean_charges_e": {"Al": 2.62, "H": 0.6, "Si": 3.33, "O": -1.67, "F": -0.91}, "charges_of_unlike_sites_e": {"O1": -1.47, "O2": -1.69, "O3": -1.69, "O4": -1.69, "O5": -1.69, "O6": -1.69, "O7": -1.69, "O8": -1.69, "O9": -1.69}, "mean_basin_volumes_Å3": {"Al": 3.1, "H": 1.8, "Si": 2.8, "O": 13.1, "F": 11.7}}, "ground_state": {"method": "r²SCAN", "program": "our DFT code", "energy_above_hull_meV_per_atom": 4, "magnetic_order": "none"}, "run_times": {"this_property": ["Our DFT code, r²SCAN single point with Bader charges (38 atoms, 108 k-points): 32 s on 16 vCPUs (Intel Xeon)."]}}